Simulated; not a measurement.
{"formula": "MgCd3Te4", "space_group": "Amm2", "property": "band gap under pressure", "method": {"name": "r²SCAN+rVV10, from cells of slightly less and more volume with the shape and atoms relaxed, at 0 K", "program": "dft", "known_error": "In our tests of r²SCAN on nine mostly stiff crystals without moments, the gap's dE/d ln V was on average 1.0 eV from the measured one and its dE/dP 7 meV per GPa, though a soft crystal's error per GPa can be many times that."}, "notes": ["The slopes leave out spin–orbit coupling, which can change them.", "The remaining notes are on the crystal's structure and ground state.", "The gap in r²SCAN+rVV10 is typically 20 to 30% too narrow, by our tests.", "With spin–orbit coupling a gap in r²SCAN+rVV10 is usually too narrow, so it needn't be nearer the real one than the gap without."], "values": {"gap_slope_with_pressure_meV_per_GPa": 81.5, "gap_slope_with_log_volume_eV": -3.39, "least_direct_gap_slope_with_log_volume_eV": -3.39, "hydrostatic_bulk_modulus_GPa": 41.6}, "structure": {"cell": {"a": 4.599, "b": 9.188, "c": 12.984}, "sites": [["Mg", "2a", 0, 0, 0], ["Cd", "2a", 0, 0, 0.4982], ["Cd", "4e", 0.5, 0.2489, 0.2491], ["Te", "2b", 0.5, 0, 0.1213], ["Te", "2b", 0.5, 0, 0.6239], ["Te", "4d", 0, 0.247, 0.8753]], "relaxed_in": "r²SCAN+rVV10", "starting_structure": "a calculated one, made by putting other elements into a structure from the Materials Project or the Crystallography Open Database and relaxing it with the learned potential PET-OMat"}, "ground_state": {"method": "r²SCAN+rVV10", "program": "dft", "energy_above_hull_meV_per_atom": 2, "band_gap_eV": 1.54, "band_gap_with_spin_orbit_eV": 1.28, "magnetic_order": "none"}, "notes_on_the_results": {"notes": ["With 2% less and more volume (steps of 0.02 in ln V), and the shape and atoms relaxed, the pressure changes by +0.87 and −0.79 GPa, which is a bulk modulus of 41.6 GPa. Each 1% of volume changes a by 0.33%, b by 0.34% and c by 0.33%.", "The r²SCAN+rVV10 gap changes by +68 meV when squeezed and by −68 meV when stretched, so dE/d ln V is −3.39 eV and dE/dP is 81.5 meV per GPa.", "The gap stays direct, so the least direct gap has nearly the same slope."]}, "run_times": {"this_property": ["r²SCAN+rVV10 relaxation in a fixed cell, 6 runs (8 atoms, 128 k-points): from 10 s (1 step) to 77 s (4 steps) on 16 vCPUs, summing to 3.3 min.", "r²SCAN+rVV10 single point with band energies, 3 runs (8 atoms, 32 k-points, bands at 31 k-points): 23 to 24 s each on 4 vCPUs (AMD EPYC), summing to 70 s.", "Together these used 57 vCPU-minutes."]}}